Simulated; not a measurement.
{"formula": "BaSnSb", "space_group": "P-6m2", "property": "electric field gradients and quadrupole couplings", "method": {"name": "r²SCAN+rVV10", "program": "dft", "known_error": "In our tests on 74 crystals, 83 quadrupole couplings of various elements lay typically 10% from the measured ones, and within 25% four times in five, though small ones can be far off."}, "notes": ["The gradients are for atoms at rest. Vzz is the tensor's principal value of largest size. A coupling is the size of eQVzz/h, for the isotope's tabulated quadrupole moment Q (Stone, IAEA, INDC(NDS)-0833, 2021).", "Spin–orbit coupling is left out, which can move the gradients at and beside Sn and Sb. In our tests it moved some heavy elements' by next to nothing, and Bi's in Bi₂Se₃ by over half."], "caution": "Some of these results are doubtful; see the notes after them.", "structure": {"cell": {"a": 5.151, "c": 4.699}, "sites": [["Ba", "1a", 0, 0, 0], ["Sn", "1d", "1/3", "2/3", 0.5], ["Sb", "1f", "2/3", "1/3", 0.5]], "relaxed_in": "r²SCAN+rVV10", "starting_structure": "a calculated one from the Alexandria database"}, "values": {"sites": {"Ba": {"Vzz_1e21_V_per_m2": 1.17, "asymmetry": 0.0, "isotope": "137Ba", "quadrupole_coupling_size_MHz": 6.67, "highest_NQR_line_MHz": 3.33}, "Sn": {"Vzz_1e21_V_per_m2": -15.7, "asymmetry": 0.0}, "Sb": {"Vzz_1e21_V_per_m2": -22.6, "asymmetry": 0.0, "Vzz_axis": "along c", "isotope": "121Sb", "quadrupole_coupling_size_MHz": 297, "highest_NQR_line_MHz": 89.0}}}, "ground_state": {"method": "r²SCAN+rVV10", "program": "dft", "energy_above_hull_meV_per_atom": 104, "magnetic_order": "none"}, "notes_on_the_results": {"notes": ["By Löwdin's projections, Sb's p orbital along the axis of Vzz holds 1.35 electrons, and the two across it 1.05 each on average. These counts move charge from anions to cations, so they compare only between sites with like neighbours, and to about 0.03 electron. In our tests such counts followed large changes of a gradient, but not always those of about 10%.", "At Ba and Sn, a coarser mesh of k-points may change the gradient by up to a quarter, or by 0.04 × 10²¹ V/m² where it is small."]}, "run_times": {"this_property": ["r²SCAN+rVV10 single point with electric field gradients (3 atoms, 11,616 k-points): 19 s on 16 vCPUs (Intel Xeon).", "r²SCAN+rVV10 single point with electric field gradients (3 atoms, 4,608 k-points): 50 s on 4 vCPUs (Intel Xeon).", "r²SCAN+rVV10 single point (3 atoms, 2,366 k-points): 19 s on 4 vCPUs (Intel Xeon).", "Together these used 9.7 vCPU-minutes."]}}